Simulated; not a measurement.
{"formula": "MnAlSi", "space_group": "I4mm", "property": "point defect", "of": {"defect": "Ge on Si's site"}, "method": {"name": "r²SCAN supercell at one k-point, searched from several starting structures in PBEsol, corrected for its size, and set against HSE06's band edges", "program": "VASP 6.6.1, with our DFT code for the band edges and the permittivity, and pydefect 0.10.1 for the correction", "known_error": "This sort of defect wasn't checked systematically, but donors' levels deeper than 0.1 eV were 0.4 eV from measured ones on average, and anion vacancies' 0.6 eV; formation energies were 0.5 eV off for Schottky and Frenkel pairs, nearly all in halides, and a like calculation of neutral oxygen vacancies was 0.8 eV off."}, "notes": ["Charges from +2 to −2 were calculated, in a supercell of 60 atoms whose images lie 9.5 Å apart. There, at one mean-value k-point, away from Γ, VASP relaxed 15 defect structures with PBEsol, and then, with r²SCAN, the best at each charge that the defect held. A relaxation stops, often at its first step in the second functional, once it is predicted to gain under 4 meV more in the first or 8 meV in the second, and that gain is counted. One that runs out of steps may have up to 50 meV left. The size correction (after Kumagai and Oba) uses a static permittivity of 37 to 43 by axis.", "An electron that might trap itself beside it wasn't sought. Only the nearest neighbours are listed, so longer bonds may be left out.", "The remaining notes are on the crystal's structure and ground state.", "In an intermetallic compound, boride, carbide or silicide of a transition metal, the gap in r²SCAN can be too wide as well as too narrow."], "caution": "Some of these results are doubtful; see the notes after them.", "structure": {"cell": {"a": 2.998, "c": 7.925}, "sites": [["Mn", "2a", 0, 0, 0], ["Al", "2a", 0, 0, 0.3272], ["Si", "2a", 0, 0, 0.6419]], "relaxed_in": "r²SCAN", "starting_structure": "a calculated one from the Alexandria database"}, "values": {"host_band_gap_eV": 2.04, "stable_charges": [0], "further_charges_may_be_stable": true, "transition_levels": [], "formation_energy_with_fermi_level_at_valence_band_top_eV": {"0": 0.62}, "formation_energy_with_fermi_level_in_mid_gap_eV": 0.62, "growth_for_these_energies": {"favours_the_defect": "most", "chemical_potentials_from_elements_at_0_K_eV": {"Ge": 0.0, "Si": -0.22}, "in_equilibrium_with": ["elemental Ge", "solid MnAl from the Materials Project"]}}, "ground_state": {"method": "r²SCAN", "program": "our DFT code", "energy_above_hull_meV_per_atom": 30, "magnetic_order": "none"}, "notes_on_the_results": {"notes": ["Aligned by the mean electrostatic potential, HSE06's valence-band top lies 0.72 eV below r²SCAN's, and its conduction-band bottom 0.46 eV above r²SCAN's, whose gap is 0.87 eV with the supercell's settings. Unless it is said below, a deep level stays put while those edges move, so its depth changes by that edge's shift.", "It isn't clear whether one of its orbitals shifts with a band edge from r²SCAN to HSE06, which leaves its acceptor level (between 1.65 and 2.04 eV above the valence-band top) unsettled.", "At a charge of 0, it has 5 Mn at 2.45 to 2.79 Å and 5 Al at 2.55 to 2.59 Å, where Si had 5 Mn at 2.40 to 2.84 Å and 5 Al at 2.49 to 2.58 Å. At a charge of −1, with one unpaired electron and 64% of the atoms' spin on two Mn, it has 5 Mn at 2.46 to 2.81 Å, 5 Al at 2.52 to 2.60 Å and 1 Si at 2.96 Å, where Si had 5 Mn at 2.40 to 2.84 Å, 5 Al at 2.49 to 2.58 Å and 1 Si at 3.00 Å.", "At a charge of −1 the defect can capture a hole from the valence-band top, which frees 1.65 eV. Its luminescence isn't settled, since its level (0/−1) turns on whether one of its orbitals moves with a band edge, which is in doubt, so these numbers are only for information. The atoms then move, by 0.7 amu^½ Å in mass-weighted distance, and give 0.14 eV to phonons, so the emission peaks at 1.51 eV. Of that relaxation, 0.05 eV is the correction for the cell's size, mostly for the ions' polarisation beyond it. The motion and its forces are only those within the cell. By the forces that set off that motion, the phonons' mean energy is 43 meV, and so the Huang–Rhys factor is 3.3. That makes the band 0.18 eV wide at half its height in the cold, and 0.22 eV at 300 K. The two states' parabolas cross 4.1 eV up, which is the classical barrier to capture without light. Any error in HSE06's gap passes into these energies.", "The energy at a charge of −1 turns on whether one of its orbitals shifts with a band edge from r²SCAN to HSE06, so neither that nor its levels are settled. Whether a charge more negative than 0 is stable isn't known, since that turns on an energy that this method can't give.", "These numbers aren't settled, and are only for information. With the Fermi level at the valence-band top, the formation energy came out at 2.28 eV at a charge of −1. Counted from the valence-band top, the runs put the level (0/−1) at 1.65 eV.", "The remaining notes are on the crystal's structure and ground state.", "The crystal lies 30 meV per atom above another structure of this formula, one from our own calculations in space group P4/nmm."]}, "run_times": {"this_property": ["Our DFT code, r²SCAN single point (3 atoms, 243 k-points): 5 s on 4 vCPUs (AMD EPYC).", "Our DFT code, HSE06 single point with band energies (3 atoms, 512 k-points, bands at 5 k-points): 7.5 min on 16 vCPUs (AMD EPYC).", "Our DFT code, r²SCAN single point with band energies (3 atoms, 512 k-points, bands at 4 k-points): 5 s on 4 vCPUs (AMD EPYC).", "Our DFT code, r²SCAN DFPT Γ-point phonons, permittivity and Born charges with their ground state (3 atoms, 800 k-points, further k-points of its own for the field's response): 6 s on 16 vCPUs (AMD EPYC).", "pydefect, finite-size charge corrections, 14 runs: 2 to 3 s each on 4 vCPUs (AMD EPYC), summing to 37 s.", "Its runs, timed or not, include those on the perfect crystal, and any on an element, but not those behind its hull of competing phases."]}}